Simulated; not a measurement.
{"formula": "Mn2PdN", "space_group": "R-3m", "property": "magnetic moments under pressure", "method": {"name": "r²SCAN, from cells of slightly less and more volume with the shape and atoms relaxed, at 0 K", "program": "dft", "known_error": "In our tests of r²SCAN on three strongly magnetic metals, the net moment's fall with pressure was within 12% of the measured one in two of them, but three times too small in YFe₂, and in 29 crystals whose d ln m/d ln V was 1 or more, another meta-GGA found no magnetic order in half, and typically differed by a factor of two in the rest."}, "notes": ["r²SCAN can give V, Cr or Mn moments that are too large, or that the real metal lacks, and may then make it far too soft. In one test, on ten metals in which a third or more of the atoms were of those elements and had at least 1 μB, three bulk moduli were 24 to 43% below the measured ones, and the rest within 18%.", "The remaining notes are on the crystal's structure and ground state.", "A non-collinear magnetic order, of which none was calculated, may be lower.", "r²SCAN can give a metal moments that are too large, or that the real one lacks, and can choose the wrong order.", "r²SCAN's large moments on Mn made several metals' volumes over 5% too large in our tests."], "caution": "The crystal's structure or ground state is in some doubt; see the notes after the results.", "values": {"log_moment_slope_with_log_volume": 0.56, "hydrostatic_bulk_modulus_GPa": 139}, "structure": {"cell": {"a": 2.925, "c": 19.773}, "sites": [["Mn", "6c", 0, 0, 0.2257], ["Pd", "3a", 0, 0, 0], ["N", "3b", 0, 0, 0.5]], "relaxed_in": "r²SCAN", "starting_structure": "a calculated one from the Alexandria database"}, "ground_state": {"method": "r²SCAN", "program": "dft", "energy_above_hull_meV_per_atom": 71, "magnetic_order": "antiferromagnetic"}, "notes_on_the_results": {"notes": ["With 2% less and more volume (steps of 0.02 in ln V), and the shape and atoms relaxed, in the same magnetic order, the pressure changes by +2.91 and −2.64 GPa, which is a bulk modulus of 139 GPa. Each 1% of volume changes a by 0.39% and c by 0.22%.", "The integral of the spin density's size, which is 2.05 μB per atom, changes by −1.15% when squeezed and by +1.10% when stretched, so d ln m/d ln V is 0.56.", "The remaining notes are on the crystal's structure and ground state.", "In its magnetic order, a distortion strains the crystal by up to 0.9% and shifts atoms by up to 0.05 Å, which is averaged out in the structure that is given."]}, "run_times": {"this_property": ["r²SCAN relaxation in a fixed cell, 7 runs (16 atoms, 490 k-points, spin-polarised): from 59 s (2 steps) to 2.2 min (5 steps) on 16 vCPUs (Intel Xeon), summing to 11 min."]}}